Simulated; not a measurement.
{"formula": "Al7BN8", "space_group": "Cm", "property": "point defect", "of": {"defect": "B on Al's site", "site": ["Al", "2a", 0.5158, 0, 0.004]}, "method": {"name": "r²SCAN supercell at one k-point, searched from several starting structures in PBEsol, corrected for its size, and set against HSE06's band edges, with the energies of the states that are stable or nearly so from a larger supercell of 240 atoms", "program": "VASP 6.6.1, with our DFT code for the band edges and the permittivity, and pydefect 0.10.1 for the correction", "known_error": "This sort of defect wasn't checked systematically, but donors' levels deeper than 0.1 eV were 0.4 eV from measured ones on average, and anion vacancies' 0.6 eV; formation energies were 0.5 eV off for Schottky and Frenkel pairs, nearly all in halides, and a like calculation of neutral oxygen vacancies was 0.8 eV off; those tests had no larger supercell."}, "notes": ["The remaining notes are on the crystal's structure and ground state.", "The gap in r²SCAN is typically 20 to 30% too narrow, by our tests."], "caution": "Some of these results are doubtful; see the notes after them.", "values": {"host_band_gap_eV": 5.09, "stable_charges": [2, 1, 0], "further_charges_may_be_stable": true, "transition_levels": [{"charges": "+2/+1", "above_valence_band_eV": 0.0, "below_conduction_band_eV": 5.09}, {"charges": "+1/0", "above_valence_band_eV": 1.04, "below_conduction_band_eV": 4.04}], "formation_energy_with_fermi_level_at_valence_band_top_eV": {"+2": 0.39, "+1": 0.39, "0": 1.43}, "formation_energy_with_fermi_level_in_mid_gap_eV": 1.43, "growth_for_these_energies": {"favours_the_defect": "most", "chemical_potentials_from_elements_at_0_K_eV": {"B": -1.73, "Al": -2.23}, "in_equilibrium_with": ["the phases into which the crystal would decompose, in its place", "solid BN from the Materials Project"]}, "unpaired_electrons": {"+2": 0, "+1": 1, "0": 0}, "capture_of_a_carrier": {"charge_before": 1, "captures": "electron", "zero_phonon_line_eV": 4.04, "relaxation_energy_eV": 1.14, "mean_phonon_energy_meV": 79, "huang_rhys_factor": 14.5, "classical_barrier_to_nonradiative_capture_eV": 1.84, "emission_peak_if_radiative_eV": 2.9, "emission_width_at_300_K_eV": 0.74}}, "structure": {"cell": {"a": 9.765, "b": 6.091, "c": 7.182, "beta": 132.7}, "sites": [["Al", "2a", 0, 0, 0], ["Al", "2a", 0.0951, 0, 0.6771], ["Al", "2a", 0.5158, 0, 0.004], ["Al", "4b", 0.2637, 0.2519, 0.5113], ["Al", "4b", 0.3422, 0.2446, 0.1726], ["B", "2a", 0.5887, 0, 0.6741], ["N", "2a", 0.3235, 0, 0.0039], ["N", "2a", 0.4203, 0, 0.6709], ["N", "2a", 0.7938, 0, 0.9766], ["N", "2a", 0.9055, 0, 0.6749], ["N", "4b", 0.0727, 0.2707, 0.5221], ["N", "4b", 0.1504, 0.2458, 0.1743]], "relaxed_in": "r²SCAN", "starting_structure": "an ordered model of a disordered alloy, made by putting other elements into a structure from the Materials Project or the Crystallography Open Database and relaxing it with the learned potential PET-OMat"}, "ground_state": {"method": "r²SCAN", "program": "our DFT code", "energy_above_hull_meV_per_atom": 136, "magnetic_order": "none"}, "notes_on_the_results": {"notes": ["Charges from +2 to −2 were calculated, in a supercell of 96 atoms whose images lie 9.8 Å apart. There, at one mean-value k-point, away from Γ, VASP relaxed 112 defect structures with PBEsol, and then, with r²SCAN, the best at each charge that the defect held. A relaxation stops, often at its first step in the second functional, once it is predicted to gain under 4 meV more in the first or 8 meV in the second, and that gain is counted. One that runs out of steps may have up to 50 meV left. The size correction (after Kumagai and Oba) uses a static permittivity of 8.9 to 9.6 by axis. Each of three sites of Al had its own search through the charges. The numbers here are for the site Al3, on which the defect costs least in r²SCAN, to within 0.1 eV, in mid-gap. Of the five sites that Al has, only three were calculated.", "Aligned by the mean electrostatic potential, HSE06's valence-band top lies 0.67 eV below r²SCAN's, and its conduction-band bottom 0.06 eV above r²SCAN's, whose gap is 4.35 eV with the supercell's settings. Unless it is said below, a deep level stays put while those edges move, so its depth changes by that edge's shift.", "With r²SCAN, VASP also relaxed the states that are stable or nearly so in a larger supercell, of 240 atoms whose images lie 14.4 Å apart, and corrected them likewise. That changed their energies by −0.01 eV at +2, +0.03 eV at +1, −0.02 eV at 0, −0.03 eV at −1 and −0.02 eV at −2. The results include those changes, while the structures, the relaxation that follows a capture and any other state's energy are the first cell's. Counting from the valence-band top, the first cell alone gave (+1/0) at 1.09 eV; (0/−2) at 4.95 eV. Not all of that is settled.", "At a charge of 0, it has 4 N at 1.64 to 1.70 Å, where Al had 4 N at 1.85 to 1.89 Å. At a charge of +1, with one unpaired electron and 64% of the atoms' spin on one N, it has 4 N at 1.59 to 1.63 Å, where Al had 4 N at 1.85 to 1.89 Å. At a charge of +2, it has 4 N at 1.52 to 1.72 Å, where Al had 4 N at 1.85 to 1.89 Å, and lies 0.3 Å off the site, and one N atom has moved 1.1 Å off its site. At a charge of −2, it has 4 N at 1.65 Å, where Al had 4 N at 1.85 to 1.89 Å.", "These energies put the crystal 136 meV per atom above its competing phases of other formulas, so it is taken as level with them, which narrows the chemical potentials' range or fixes them.", "At a charge of +1 the defect can capture an electron from the conduction-band bottom, which frees 4.04 eV. The atoms then move, by 3.1 amu^½ Å in mass-weighted distance, and give 1.14 eV to phonons, so the emission peaks at 2.90 eV. Of that relaxation, 0.24 eV is the correction for the cell's size, mostly for the ions' polarisation beyond it. The motion and its forces are only those within the cell. By the forces that set off that motion, the phonons' mean energy is 79 meV, and so the Huang–Rhys factor is 15. That makes the band 0.71 eV wide at half its height in the cold, and 0.74 eV at 300 K. The two states' parabolas cross 1.8 eV up, which is the classical barrier to capture without light. Any error in HSE06's gap passes into these energies. Stiff modes rule the phonons' mean energy, so the Huang–Rhys factor is a lower bound. The electron is taken from its band's edge, though by this method it first traps itself in this crystal, by perhaps 0.32 eV, which would lower the zero-phonon line by as much. In our tests in GaN, this method's emission peaks were 0.15 to 0.9 eV too low.", "That near the valence-band top, and at so high a charge, (+2/+1) may not lie in the gap at all, given the error of the correction for the cell's size.", "The levels on the other sites are only for information, and are from r²SCAN's energies in the first supercell, counted from HSE06's valence-band top. On Al4 it costs 0.17 eV more in mid-gap, and has (+3/+2) at 0.06 eV; (+2/+1) at 0.98 eV; (+1/0) at 1.23 eV; (0/−1) at 5.02 eV; (−1/−2) at 5.02 eV. On Al5 it costs 0.12 eV more in mid-gap, and has (+2/0) at 1.67 eV; (0/−2) at 4.88 eV.", "At a charge of −2, but for the move of the conduction-band bottom to HSE06's, electrons are bound hardly more deeply than in the perfect crystal, if at all, and may lie on the host. So that charge isn't counted. Whether a charge more negative than 0 is stable isn't known, since that turns on an energy that this method can't give.", "These numbers aren't settled, and are only for information. With the Fermi level at the valence-band top, the formation energy came out at 6.41 eV at a charge of −1 and 11.34 eV at −2. Counted from the valence-band top, the runs put the level (0/−2) at 4.96 eV.", "N₂ is taken as no richer than at 1000 K and 1 bar, and all else is at 0 K. No growth is in equilibrium with so unstable a crystal. Its own atoms' chemical potentials are on average 0.14 eV higher than those that are used, and one element's may be several times that, which would shift the formation energies, but not the levels.", "The level (+2/+1) lies inside r²SCAN's own valence band, and would leave the gap if it moved with that edge to HSE06's. An electron that might trap itself beside it wasn't sought. This B has no valence electron left to give once the defect's charge is 0, so at +2 the further holes are on the host's atoms, some of which may have formed a new bond. Only the nearest neighbours are listed, so longer bonds may be left out. An element's sites are numbered in the order in which the structure lists them. HSE06 often makes so wide a gap too narrow, by a few tenths of an eV or, in the widest, by over 2 eV, so levels may lie further from one edge or both than is given, and one just inside the true gap may be missed. The edges' error also passes into the formation energies of charged states, and of those with a shallow or localised carrier."]}, "run_times": {"this_property": ["Our DFT code, r²SCAN single point (16 atoms, 4×4×4 k-mesh): 10 s on 4 vCPUs (AMD EPYC).", "Our DFT code, HSE06 single point (16 atoms, 32 k-points): 18 s on 16 vCPUs (AMD EPYC).", "Our DFT code, r²SCAN single point with band energies (16 atoms, 108 k-points, bands at 4 k-points): 11 s on 4 vCPUs (AMD EPYC).", "Our DFT code, r²SCAN DFPT Γ-point phonons, permittivity and Born charges with their ground state (16 atoms, 4×4×4 k-mesh, further k-points of its own for the field's response): 24 s on 16 vCPUs (AMD EPYC).", "pydefect, finite-size charge corrections, 127 runs: 1 to 3 s each on 4 vCPUs, summing to 4.4 min.", "Its runs, timed or not, include those on the perfect crystal, and any on an element, but not those behind its hull of competing phases."]}}